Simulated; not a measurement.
{"formula": "SmPS4", "space_group": "I4_1/acd", "property": "lattice thermal conductivity", "of": {"temperature_K": 600}, "method": {"name": "the phonons' Boltzmann equation with three-phonon, four-phonon and isotope scattering, and wave-like tunnelling between branches, on forces from r²SCAN", "program": "Our DFT code, phono3py 4.13 and FourPhonon 1.3, with our own scripts for the force constants", "known_error": "In our test of r²SCAN near 300 K on 7 crystals with such strongly damped phonons, it was typically a factor of 1.4 from the measured value, and mostly too low."}, "notes": ["The conductivity is a mean over directions, for the perfect lattice as it is at 0 K, whether or not that survives to this temperature.", "The force constants were fitted to the forces in 30 randomly displaced supercells, with Born charges found by perturbation theory in our DFT code with r²SCAN.", "The strongest bonds set the cubic forces' share, which says little of a loosely held atom.", "The carriers' medians are weighted by the heat that each mode carries, and that of the free path needn't be the product of the other two. These medians follow whichever modes still carry the heat, so more scattering can raise them.", "Branches are counted from the lowest at each wavevector.", "The phonons' mesh has 150 wavevectors, and a listed mode's share of the heat is that of all its equivalent wavevectors together. The modes nearest Γ also stand for the longer waves that the mesh misses, so their shares, and those of the lowest frequencies, depend on the mesh.", "Tunnelling between branches is in the conductivity, and is left out of the shares of the heat and of the medians.", "The 4f levels of Sm, which scatter phonons and hold heat in a real crystal, are left out.", "An element's sites are numbered in the order in which the structure lists them.", "Wavevectors q are in the reciprocal axes of the conventional cell.", "Our tests of these vibrations against measurement had no crystal with a partly filled 4f shell in the core.", "The remaining notes are on the crystal's structure and ground state.", "Sm is calculated as trivalent, with its 4f electrons held in the core, so their moment and levels are left out. Its PAW file is pslibrary's, regenerated with an added f projector that was set by agreement with VASP.", "Sm's empty 4f level may really lie below the conduction band, and narrow the gap.", "The gap in r²SCAN is usually too narrow, unless a real 4f level lies inside it."], "caution": "Some of these results are doubtful; see the notes after them.", "values": {"conductivity_W_per_m_K": 1.1, "conductivity_by_axis_W_per_m_K": {"a": 1.0, "b": 1.0, "c": 1.1}, "isotopically_pure_conductivity_W_per_m_K": 1.1, "conductivity_in_100_nm_grains_W_per_m_K": 0.81, "conductivity_by_axis_within_one_100_nm_grain_W_per_m_K": {"a": 0.8, "b": 0.8, "c": 0.85}, "frequency_below_which_heat_is_carried_in_100_nm_grains_cm-1": {"50%": 36, "90%": 70}, "percent_of_heat_by_the_lowest_three_branches_in_100_nm_grains": 74, "lattice_thermal_diffusivity_mm2_per_s": 0.63, "isochoric_heat_capacity_MJ_per_m3_K": 1.68, "heat_carriers": {"median_free_path_nm": 34, "median_speed_km_per_s": 2.4, "median_lifetime_ps": 12, "percent_of_heat_capacity_that_carries_half_the_heat": 0.24}, "frequency_below_which_heat_is_carried_cm-1": {"50%": 31, "90%": 60}, "percent_of_heat_by_frequency_cm-1": {"0 to 20": 19, "20 to 30": 27, "30 to 40": 27, "40 to 50": 11, "50 to 60": 6, "60 to 70": 3, "70 to 80": 1, "80 to 90": 1, "over 90": 5}, "percent_of_heat_by_branch": {"1": 27, "2": 25, "3": 29, "4": 4, "5": 2, "6": 1, "7 to 144": 12}, "modes_that_carry_the_most_heat": [{"branch": 3, "at": "q = (1/5, 0, 1/3)", "equivalent_wavevectors": 8, "frequency_cm-1": 38, "speed_km_per_s": 4.0, "lifetime_ps": 12, "percent_of_heat": 7.3}, {"branch": 1, "at": "q = (1/5, 0, 0)", "equivalent_wavevectors": 4, "frequency_cm-1": 15, "speed_km_per_s": 2.3, "lifetime_ps": 59, "percent_of_heat": 7.1}, {"branch": 3, "at": "q = (1/5, 0, 0)", "equivalent_wavevectors": 4, "frequency_cm-1": 26, "speed_km_per_s": 4.0, "lifetime_ps": 17, "percent_of_heat": 6.4}, {"branch": 2, "at": "q = (1/5, 0, 0)", "equivalent_wavevectors": 4, "frequency_cm-1": 16, "speed_km_per_s": 2.5, "lifetime_ps": 36, "percent_of_heat": 5.4}, {"branch": 1, "at": "q = (1/5, 0, 1/3)", "equivalent_wavevectors": 8, "frequency_cm-1": 20, "speed_km_per_s": 2.3, "lifetime_ps": 24, "percent_of_heat": 4.9}, {"branch": 3, "at": "q = (1/5, 1/5, 0)", "equivalent_wavevectors": 4, "frequency_cm-1": 36, "speed_km_per_s": 3.8, "lifetime_ps": 16, "percent_of_heat": 4.7}, {"branch": 3, "at": "q = (0, 0, 1/3)", "equivalent_wavevectors": 2, "frequency_cm-1": 29, "speed_km_per_s": 4.9, "lifetime_ps": 18, "percent_of_heat": 4.6}, {"branch": 3, "at": "q = (1/5, 1/5, 1/3)", "equivalent_wavevectors": 8, "frequency_cm-1": 44, "speed_km_per_s": 3.4, "lifetime_ps": 8.8, "percent_of_heat": 3.6}], "heat_capacity_weighted_anharmonic_linewidth_percent_of_frequency": 5.7, "cubic_forces_at_classical_thermal_displacements_percent_of_harmonic": 23, "four_phonon_percent_of_heat_carrying_phonons_scattering": 11, "tunnelling_percent_of_conductivity": 26}, "structure": {"origin_choice": 2, "cell": {"a": 10.862, "c": 19.283}, "sites": [["Sm", "8a", 0, 0.25, 0.375], ["Sm", "8b", 0, 0.25, 0.125], ["P", "16e", 0.0377, 0, 0.25], ["S", "32g", 0.0666, 0.0027, 0.8378], ["S", "32g", 0.0906, 0.1131, 0.0024]], "relaxed_in": "r²SCAN", "starting_structure": "a measured one from the Crystallography Open Database"}, "ground_state": {"method": "r²SCAN", "program": "our DFT code", "energy_above_hull_meV_per_atom": 0, "magnetic_order_without_4f_moments": "none"}, "notes_on_the_results": {"notes": ["The conductivity would be 11% higher without four-phonon scattering, and unchanged in the relaxation-time approximation.", "Our own correction for the longest sound waves, which phono3py's mesh samples poorly, gives 16% of the conductivity.", "The grains' walls are taken to scatter every phonon. The conductivity in grains includes 0.28 W/(m K) of tunnelling, which was calculated again with the walls' scattering added to the modes' widths. The values by axis within one grain include tunnelling.", "Tunnelling isn't calculated again for the mean values without four-phonon scattering and with one isotope of each element, but is held at 0.28 W/(m K).", "By the fitted force constants, the lowest optical mode at Γ is 52 cm⁻¹, moving the atoms mostly perpendicular to c, with 69% of its kinetic energy on Sm (47% on Sm2 and 23% on Sm1) and 25% on S (13% on S1 and 12% on S2); and the lowest mode of the waves that double the cell, at the zone-boundary point q = (0, 0, 1), is 32 cm⁻¹, moving the atoms mostly perpendicular to c, with 58% of its kinetic energy on Sm (30% on Sm1 and 28% on Sm2) and 35% on S (22% on S2 and 14% on S1). Under 40 cm⁻¹ the fit can be off by tens of cm⁻¹, and can hide a weak instability. A mode can be low because its atoms are heavy, so these shares needn't show which atom is held most loosely.", "At 600 K its phonons are strongly damped. Heat then also shifts their frequencies, which is left out, and can change the value by a third or more.", "A separate calculation of its harmonic spectrum, by frozen waves, found no imaginary mode at its own wavevectors.", "The remaining notes are on the crystal's structure and ground state.", "The crystal's relaxation moved far from the starting structure.", "Learned potentials relaxed some other structures of this formula and put them higher, and DFT didn't calculate them, so one may still be lower."]}, "run_times": {"this_property": ["Drawing of randomly displaced supercells: 3 s on 4 vCPUs (Intel Xeon).", "Our DFT code, r²SCAN single point, 34 runs: from 15 s (144 atoms, 2 k-points) to 2.0 min (240 atoms, 4 k-points) on 16 vCPUs (AMD EPYC), summing to 28 min.", "Our DFT code, r²SCAN DFPT permittivity and Born charges with their ground state (48 atoms, 16 k-points, 16-point k-mesh for the field's response in a reduced basis): 9.0 min on 16 vCPUs (AMD EPYC).", "phono3py and FourPhonon, phonon Boltzmann transport with three-phonon scattering and randomly sampled four-phonon processes, after a fit of force constants to given forces (48 atoms, 150 three-phonon q-points): 13 min on 16 vCPUs (Intel Xeon).", "Together these used 13 vCPU-hours."]}}